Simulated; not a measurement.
{"property": "capture of carriers at a defect's level", "host": "4H-SiC", "formula": "SiC", "space_group": "P6_3mc", "defect": "Al on a site of Si next to B on a site of Si", "symbol": "Al_Si–B_Si", "level": "(-1/-2)", "lies_on": "the hexagonal site of Si and the quasi-cubic site of Si", "series": ["Capture at the levels of Al_Si–B_Si in 4H-SiC", "Capture at the (-1/-2) level of Al_Si in 4H-SiC, alone and with a neighbouring defect", "Capture at the (-1/-2) level of B_Si in 4H-SiC, alone and with a neighbouring defect"], "method": "Every value is calculated by DFT, and not measured, in our plane-wave PAW DFT code. Each is under its method's name: the screened hybrid HSE06; DD-r²SCAN, which is r²SCAN with a share of 1/ε∞ = 0.151 of unscreened exact exchange; the middle-range hybrid HISS; or plain r²SCAN, whose gap is too narrow. The cell has 160 sites, on r²SCAN's lattice, with a shifted 2×2×2 k-mesh and smooth cutoffs centred on 390 eV (HSE06, DD-r²SCAN, HISS and r²SCAN). Each charge's start came from a search of many sites, shapes and spins in r²SCAN and HSE06, on an earlier build. HSE06 relaxed those starts. To find two states that a downhill path joins, one charge's structure is then given the other charge and relaxed. Each method relaxed both states at those spins, and followed each along the line through the minima, with closed shells kept unpolarised. Lower electronic states were searched for at both minima's structures, and not at the other points. The points take a looser SCF tolerance than the default, which moved a test's energy by under 0.2 meV. Where the carrier leaves its orbital on the defect, the difference of the two curves is extended as a straight line. Levels have Kumagai and Oba's correction (Phys. Rev. B 89, 195205), and count from that method's own band edges. The ions beyond the cell are added, as a second vibration that a point charge displaces, to the relaxation energies, Huang–Rhys factors, light, barriers and cross-sections. Cross-sections follow Alkauskas, Yan and Van de Walle (Phys. Rev. B 90, 075202), on each method's anharmonic curves. All take HSE06's electron–phonon coupling with the bands within 26 meV of the edge, uncorrected for the cell's charge, and a point charge's Sommerfeld factor at HSE06's harmonic mean mass. That analysis is by our own code. There is no spin–orbit coupling, dispersion term, vibrational entropy or narrowing of the gap by vibrations.", "lab_check": {"result": "This kind missed most of the marks that were set before it was compared with measurements. Only its levels passed. The figures are HSE06's, mostly for Si, Ge and GaN, and no gate oxide or silicon nitride was checked.", "levels": "Passed in HSE06 and DD-r²SCAN, and missed in the other two. 55 of 57 were found, and missed by 0.13 eV on average (10% of the gap), and by up to 0.67. DD-r²SCAN's missed by 0.13, HISS's by 0.18 and r²SCAN's by 0.28. Differences within a host missed by 0.14 eV, which is 90% of their mean size, though those over 0.2 eV had the right sign in 93% of pairs. The only three in oxides (Ga₂O₃ and ZnO) were all about 0.4 eV too shallow (34 to 71% of their depth). HSE06's gaps of GaN and AlN are 8% too narrow, and the other hybrids' 5 to 16% too wide. Oxides' gaps may be further off.", "relaxation_energies": "Missed. 20 were too large by 0.17 eV on average (53% of the measured mean), as an offset and not a factor, and the other hybrids' were larger still. In GaN about 0.07 eV of that comes from how the measured ones are defined. Changes within a host were good to 28%, and those over 0.1 eV had the right sign in 96% of pairs. Ten phonon energies were 37% too low, largely as they leave out the ions beyond the cell.", "light": "Missed. All 16 energies were too low, by 0.45 eV on average (17%; DD-r²SCAN's missed by 12% and HISS's by 11%) and by up to 1.3 in ZnO, though changes over 0.2 eV within a host all had the right sign. Ten widths in GaN were within 11% on average, but their order was unreliable.", "cross_sections": "Missed badly. 30 of 44 got a value. The 16 that release under three times their relaxation energy were off by a median factor of 10, and by up to 10⁵. The other 14 were off by a median factor of about 6,000, and by up to 10¹⁰ or more, nearly all too low, as were all 7 at attractive centres.", "barriers": "Missed. The cross-sections' own had a value for only 11, which missed by 0.02 eV on average, or as much as their size. Of the 16 classical barriers on the curves, 8 were under 0.1 eV, and the rest were 0.12 to 2.3 eV. So a high barrier or a small cross-section here doesn't show that the real capture is slow."}, "known_error": "A random sample, of 69 levels of 25 defects, was repeated in HSE06 in a cell about twice as large, at one k-point. In gaps over 2 eV the levels moved by 0.3% of the gap on average, the relaxation energies by 1.5% of their mean and the barriers by 5% of theirs. In narrower gaps those were 1.3%, 7% and 27%, the last mostly in a few cases. Cross-sections typically moved under twofold, but at worst by over 10⁵ (in Ge). By the later, fuller set of those repeats, about one in nine distances between the minima, and one in seven Huang–Rhys factors, moved by 10% or more. Searching 26 crossings in all coordinates changed their barriers by about 20% of their mean, and lowered 5 by over 0.1 eV. In a small cell, VASP's HSE06 repeated 172 sums of the two relaxation energies to 0.3% of their mean in the wider gaps, and to 0.5% in the narrower. In one more it ended in another electronic state, and was 55% higher. A barrier that rests on an extended curve is rough. Searching 61 defects again, with three times the random moves, found a lower state at 7 of their 183 stable charges (4%).", "definitions": "Q is the mass-weighted distance along the straight line from the higher charge's minimum (x = 0) to the lower's (x = 1). A charge's relaxation energy is its energy at the other's structure above its own minimum. Its phonon energy is from the cell's curvature along Q about that minimum, and its Huang–Rhys factor counts the phonons in its relaxation. A barrier on the curves is the least classical energy at which the two states meet, with the carrier at its band's edge. Tunnelling or a crossing off the line can make a real activation energy far lower, and a repulsive centre's field adds to it. Marcus's is (released − λ)²/4λ, for the mean relaxation energy λ, where the two are within twofold. A capture is inverted if it releases more than the final charge's relaxation energy. Light's energies are vertical ones, between the level and that band's edge. They're given where they lie in the gap and both charges keep the carrier on the defect, and don't show that it glows. A width is at half height, for a Gaussian. It takes one vibration along the line for all those in the cell, and so is narrower than they would give wherever soft and stiff ones both take part. A cross-section is for direct capture by many phonons alone, into one final structure, and is the coefficient over √(3kT/m), with the density-of-states mass. It leaves out capture through excited or hydrogen-like states, other vibrations, Auger capture and light, so a real one can be far larger. The carrier is taken to be in its band, though many oxides trap holes by themselves. A host's atom between the sites, with an empty site beside it, has sometimes just swung aside by about 1 Å, with its bonds whole. A small v is a vacancy.", "notes_with_values_in_HSE06_unless_they_name_another_method": ["Some of these results are doubtful; see the notes after them."], "band_gap_eV": {"HSE06": 3.14, "DD-r²SCAN": 3.5, "HISS": 3.68, "r²SCAN": 2.61}, "level_above_valence_band_eV": {"HSE06": 0.99, "DD-r²SCAN": 1.22, "HISS": 1.4, "r²SCAN": 0.71}, "distance_between_the_minima_u½Å": {"HSE06": 2.0, "DD-r²SCAN": 2.07, "HISS": 2.2, "r²SCAN": 1.86}, "longest_move_of_an_atom_Å": {"HSE06": 0.4, "DD-r²SCAN": 0.41, "HISS": 0.43, "r²SCAN": 0.38}, "part_of_each_relaxation_energy_from_ions_beyond_the_cell_eV": 0.09, "states": [{"charge": -1, "net_spin_μB": 1, "structure_in_HSE06": "One Al lies on a 4-fold site of Si, with 4 C at 1.97 to 2.02 Å. One B lies 0.43 Å from a 4-fold site of Si, with 3 C at 1.60 to 1.66 Å. Those two atoms are 3.15 Å apart.", "relaxation_energy_eV": {"HSE06": 0.37, "DD-r²SCAN": 0.47, "HISS": 0.7, "r²SCAN": 0.22}, "phonon_energy_meV": {"HSE06": 44, "DD-r²SCAN": 46, "HISS": 51, "r²SCAN": 39}, "Huang_Rhys_factor": {"HSE06": 7.2, "DD-r²SCAN": 8.9, "HISS": 13.0, "r²SCAN": 4.0}}, {"charge": -2, "net_spin_μB": 0, "structure_in_HSE06": "One Al lies on a 4-fold site of Si, with 4 C at 1.97 to 2.01 Å. One B lies on a 4-fold site of Si, with 4 C at 1.73 to 1.79 Å. Those two atoms are 3.03 Å apart.", "relaxation_energy_eV": {"HSE06": 1.13, "DD-r²SCAN": 1.14, "HISS": 1.25, "r²SCAN": 0.98}, "phonon_energy_meV": {"HSE06": 71, "DD-r²SCAN": 69, "HISS": 70, "r²SCAN": 69}, "Huang_Rhys_factor": {"HSE06": 15.0, "DD-r²SCAN": 16.0, "HISS": 17.0, "r²SCAN": 14.0}}], "electron_capture": {"reaction": "Al_Si–B_Si(-1) + e⁻ → Al_Si–B_Si(-2)", "centre": "repulsive", "energy_released_eV": {"HSE06": 2.15, "DD-r²SCAN": 2.28, "HISS": 2.28, "r²SCAN": 1.9}, "Marcus's_barrier_eV": {"HISS": 0.44}, "emitted_light_eV": {"HSE06": 1.02, "DD-r²SCAN": 1.14, "HISS": 1.03, "r²SCAN": 0.91}, "its_width_at_0_K_eV": {"HSE06": 0.48, "DD-r²SCAN": 0.47, "HISS": 0.46, "r²SCAN": 0.48}, "absorbed_light_that_frees_the_carrier_eV": {"HSE06": 2.52, "DD-r²SCAN": 2.75, "HISS": 2.97, "r²SCAN": 2.12}, "direct_multiphonon_cross_section_at_300_K_cm²": {"HSE06": 4.7e-22, "DD-r²SCAN": 7.1e-23, "HISS": 3.5e-22, "r²SCAN": 2.1e-21}, "its_range_among_the_hybrids_in_decades": 0.8, "in_HSE06": {"coupling_eV_per_u½Å": 0.006, "coupling_taken_at": "Al_Si–B_Si(-2)", "Sommerfeld_factor_at_300_K": 0.014, "coefficient_at_300_K_cm³_per_s": 9.2e-15, "cross_section_cm²": {"150 K": 6e-23, "450 K": 2e-21}, "its_activation_energy_near_300_K_eV": 0.09}}, "hole_capture": {"reaction": "Al_Si–B_Si(-2) + h⁺ → Al_Si–B_Si(-1)", "centre": "attractive", "energy_released_eV": {"HSE06": 0.99, "DD-r²SCAN": 1.22, "HISS": 1.4, "r²SCAN": 0.71}, "barrier_on_the_curves_eV": {"HSE06": "not found, as the level stops moving", "DD-r²SCAN": "not found, as the level stops moving", "HISS": "not found, as the level stops moving", "r²SCAN": "not found, as the level stops moving"}, "Marcus's_barrier_eV": {"HISS": 0.05}, "emitted_light_eV": {"HSE06": 0.62, "DD-r²SCAN": 0.75, "HISS": 0.71, "r²SCAN": 0.49}, "absorbed_light_that_frees_the_carrier_eV": {"HSE06": 2.12, "DD-r²SCAN": 2.36, "HISS": 2.65, "r²SCAN": 1.69}, "no_cross_section": "The curves give none."}, "agreement_between_methods": {"the_level_lies": {"in the gap's lower half": "HSE06, DD-r²SCAN, HISS and r²SCAN"}, "the_electron's_capture_is": {"inverted": "HSE06, DD-r²SCAN, HISS and r²SCAN"}, "the_hole's_capture_is": {"inverted": "HSE06, DD-r²SCAN, HISS and r²SCAN"}, "range_of_λ_among_the_hybrids_as_percent_of_its_mean": 27}, "atoms_in_HSE06": {"orbital_that_takes_the_carrier": "By Löwdin's projections at x = 0.5 and one k-point, which can make like atoms differ, it has 34% on C7 (mostly p), 13% on C1 (mostly p) and 6% on B1 (mostly p), and 6% on the half of the atoms that is furthest from the defect.", "bonds_and_near_distances_that_change_most_Å_from_-1_to_-2": ["C7–B1 2.509 → 1.789", "C1–B1 1.597 → 1.727", "C2–B1 1.654 → 1.765", "C3–B1 1.656 → 1.764", "C1–Al1 2.024 → 1.970", "Si1–C7 1.862 → 1.896"], "columns": "atom | place at x = 0, in Å from the defect's middle | move to x = 1, in Å | moments at x = 0 and 1, in μB | Bader charges likewise", "nearest_atoms": ["Al1 | 0.00 1.07 1.15 | 0.00 0.01 0.03 | 0.01 0.00 | 2.37 2.37", "B1 | 0.00 -1.07 -1.15 | 0.00 0.38 -0.12 | 0.03 0.00 | 1.85 1.73", "C1 | 0.00 -0.82 0.42 | 0.00 0.07 0.03 | 0.05 0.00 | -2.77 -2.75", "C2 | 1.42 -1.52 -1.87 | 0.02 0.02 -0.01 | 0.02 0.00 | -2.73 -2.70", "C3 | -1.42 -1.52 -1.87 | -0.02 0.02 -0.01 | 0.02 0.00 | -2.73 -2.70", "C4 | -1.62 2.04 0.58 | 0.00 0.01 0.00 | 0.00 0.00 | -2.91 -2.91", "C5 | 1.62 2.04 0.58 | 0.00 0.00 0.00 | 0.00 0.00 | -2.91 -2.91", "C6 | 0.00 1.10 3.17 | 0.00 0.01 0.03 | 0.00 0.00 | -2.90 -2.91", "C7 | 0.00 1.31 -1.97 | 0.00 -0.30 0.10 | 0.49 0.00 | -2.26 -2.69", "Si1 | -1.57 2.02 -1.27 | 0.05 -0.06 -0.01 | 0.04 0.00 | 2.87 2.84", "Si2 | 1.57 2.02 -1.27 | -0.05 -0.06 -0.01 | 0.04 0.00 | 2.87 2.84"]}, "curves_in_HSE06": {"columns": "x | Q in u½Å | the cell's energy in eV above its own minimum, of Al_Si–B_Si(-1) | of Al_Si–B_Si(-2). Brackets mark a point that the curve leaves out, as one charge's electrons are changing their state there or before it, and a dash one that wasn't obtained.", "points": ["-1.39 | -2.78 | 2.599 | 4.999", "-1.04 | -2.09 | 1.407 | 3.607", "-0.71 | -1.43 | 0.617 | 2.552", "-0.45 | -0.91 | 0.234 | 1.901", "0.00 | 0.00 | 0.000 | 1.037", "0.25 | 0.50 | 0.048 | 0.669", "0.50 | 1.00 | 0.144 | 0.356", "0.75 | 1.50 | 0.220 | 0.111", "1.00 | 2.00 | 0.281 | 0.000", "1.30 | 2.60 | 0.607 | 0.294", "1.41 | 2.82 | 0.926 | 0.636", "1.56 | 3.12 | (1.700) | 1.467", "1.69 | 3.38 | – | 2.685"]}, "host_crystal": {"primitive_cell_Å": ["3.0779 0.0000 0.0000", "-1.5390 2.6655 0.0000", "0.0000 0.0000 10.0772"], "supercell_matrix": [[0, 4, 0], [2, -1, -1], [-5, -2, 0]], "nearest_image_Å": 12.3, "means_over_directions_in_r²SCAN": {"optical_permittivity": 6.64, "static_permittivity": 10.0, "mean_longitudinal_optical_phonon_meV": 121}, "masses_of_one_band_and_valley_in_HSE06": {"electron": {"density_of_states": 0.35, "harmonic_mean": 0.34}, "hole": {"density_of_states": 1.6, "harmonic_mean": 0.68}}}, "notes_on_the_results": {"notes_with_values_in_HSE06_unless_they_name_another_method": ["In the search for starts this pair at -2 lay above its separated parts at every Fermi level, so there it isn't bound, and would last only while they can't move.", "In HSE06, DD-r²SCAN, HISS and r²SCAN the level stops moving along the line before it reaches the valence band. An excited state, which an extended curve may follow, or other motions could still take it there, so this doesn't show that holes are captured slowly.", "In HSE06, DD-r²SCAN, HISS and r²SCAN the carrier moves to other atoms on the way to the valence band, and the curves follow it. Its first orbital might still reach the band."]}, "run_times": ["HSE06 relaxation and search for lower electronic states in our DFT code, 3 runs (160 atoms): 20 to 29 s each on one H100.", "HSE06 in our DFT code: both charges' relaxations, the points of both curves, and the searches for lower electronic states (160 atoms): 170 s on one H100.", "HSE06 relaxation of the perfect supercell, and band edges in the primitive cell, in our DFT code (160 atoms): 12 s on one H200.", "HSE06 electron–phonon couplings with the band edges in our DFT code (160 atoms): 86 s on one H100.", "DD-r²SCAN in our DFT code: both charges' relaxations, the points of both curves, and the searches for lower electronic states (160 atoms): 189 s on one H100.", "DD-r²SCAN relaxation of the perfect supercell, and band edges in the primitive cell, in our DFT code (160 atoms): 15 s on one H100.", "HISS in our DFT code: both charges' relaxations, the points of both curves, and the searches for lower electronic states (160 atoms): 206 s on one H100.", "HISS relaxation of the perfect supercell, and band edges in the primitive cell, in our DFT code (160 atoms): 33 s on one H200.", "r²SCAN in our DFT code: both charges' relaxations, the points of both curves, and the searches for lower electronic states (160 atoms): 865 s on 32 vCPUs (AMD EPYC 9755).", "r²SCAN relaxation of the perfect supercell, and band edges in the primitive cell, in our DFT code (160 atoms): 17 s on 32 vCPUs (AMD EPYC)."]}